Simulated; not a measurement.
{"formula": "ZrMn3Rh4", "space_group": "Im-3m", "property": "Bader charges", "method": {"name": "r²SCAN, with Bader's analysis of the density", "program": "our DFT code", "known_error": "In our tests on over 100 crystals, our DFT code's and VASP's mean charges of an element differed by 0.01 e in the median, and by about 0.3 e at most, in perchlorates, where our DFT code's match a calculation with all the electrons."}, "notes": ["A Bader charge is not an oxidation state: in a salt it's usually smaller, and in an alloy it also counts how the atoms share the space.", "Our own script averages the atoms' charges, and gives any maximum of the density on a bond between two like atoms of a non-metal or metalloid to those atoms.", "Electrons between the atoms, as in an electride, count as an atom's unless the density has a maximum there.", "The remaining notes are on the crystal's structure and ground state.", "r²SCAN can give a metal moments that are too large, or that the real one lacks, and can choose the wrong order.", "r²SCAN's large moments on Mn made several metals' volumes over 5% too large in our tests."], "values": {"mean_charges_e": {"Zr": 1.69, "Mn": 0.77, "Rh": -1.0}, "mean_basin_volumes_Å3": {"Zr": 11.9, "Mn": 11.1, "Rh": 18.6}}, "structure": {"cell": {"a": 6.205}, "sites": [["Zr", "2a", 0, 0, 0], ["Mn", "6b", 0, 0.5, 0.5], ["Rh", "8c", 0.25, 0.25, 0.25]], "relaxed_in": "r²SCAN", "starting_structure": "a calculated one from the Alexandria database"}, "ground_state": {"method": "r²SCAN", "program": "our DFT code", "energy_above_hull_meV_per_atom": 0, "magnetic_order": "ferromagnetic"}, "run_times": {"this_property": ["Our DFT code, r²SCAN single point with Bader charges (8 atoms, 9×9×9 k-mesh, spin-polarised): 32 s on 4 vCPUs (AMD EPYC)."]}}